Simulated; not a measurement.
{"formula": "DyCuGe", "space_group": "P6_3mc", "property": "relaxed structure and ground state", "method": {"name": "optB88-vdW", "program": "VASP 6.6.1", "in_general": "The crystal is relaxed with density functional theory in VASP, a plane-wave PAW code, using optB88-vdW, a nonlocal van der Waals functional, with spin. DFT starts from a learned potential's guess (PET-MAD or PET-OMat) where that lies near the starting structure, and from the starting structure too where the guess goes far. A few collinear magnetic orders are tried wherever a moment survives, and the relaxation keeps the starting symmetry unless such an order lowers it. All this is at 0 K, for perfectly ordered crystals, without zero-point energy, spin–orbit coupling or a Hubbard U. VASP gives the energies, forces and stresses, and our own optimiser moves the atoms and the cell, with the stress corrected for the finite cutoff.", "caveats": ["Holding 4f in the core can leave false steps in formation energy against La and Lu, which keep it in the valence. We haven't measured them in optB88-vdW. A frozen 4f shell overstates the lanthanides' contraction. In our r²SCAN tests against measured cells, insulators' volumes were typically 2% too large with Pr or Nd and 1 to 2% too small with Dy to Tm, against 0.5% too large with Y, La or Lu.", "Our PAW files hold the 4f electrons of Dy in the core, as those of a trivalent ion, so its 4f moments and levels are left out unless a method treats that shell by name."]}, "notes": ["Dy is calculated as trivalent, with its 4f electrons held in the core, so their moment and levels are left out.", "Holding 4f in the core can leave false steps in formation energy against La and Lu, which keep it in the valence. We haven't measured them in optB88-vdW. A frozen 4f shell overstates the lanthanides' contraction. In our r²SCAN tests against measured cells, insulators' volumes were typically 2% too large with Pr or Nd and 1 to 2% too small with Dy to Tm, against 0.5% too large with Y, La or Lu."], "values": {"volume_Å3_per_atom": 18.88, "density_g_per_cm3": 8.75, "formation_energy_eV_per_atom": -0.716, "band_gap_eV": 0.0, "magnetic_order_without_4f_moments": "none"}, "structure": {"cell": {"a": 4.252, "c": 7.236}, "sites": [["Dy", "2a", 0, 0, 0], ["Cu", "2b", "1/3", "2/3", 0.2181], ["Ge", "2b", "1/3", "2/3", 0.7747]], "relaxed_in": "optB88-vdW", "starting_structure": "a calculated one from the Materials Project", "before_relaxation": {"space_group": "P6_3mc", "cell": {"a": 4.232, "c": 7.203}, "sites": [["Dy", "2a", 0, 0, 0], ["Cu", "2b", "1/3", "2/3", 0.2139], ["Ge", "2b", "1/3", "2/3", 0.7758]]}}, "notes_on_the_results": {"notes": ["Relaxed DyCuGe: space group P6_3mc, 6 atoms in the primitive cell, 18.88 Å³ per atom, 8.75 g/cm³", "Neighbours: Dy has 6 Cu (3 at 2.92 and 3 at 3.19 Å), 6 Ge (3 at 2.95 and 3 at 3.16 Å) and 2 Dy at 3.62 Å. Cu has 4 Ge (3 at 2.49 and 1 at 3.21 Å) and 6 Dy (3 at 2.92 and 3 at 3.19 Å). Ge has 4 Cu (3 at 2.49 and 1 at 3.21 Å) and 6 Dy (3 at 2.95 and 3 at 3.16 Å).", "Formation energy: −0.716 eV per atom, from hcp Dy (space group P6_3/mmc), fcc Cu (space group Fm-3m) and Ge (space group Fd-3m).", "Magnetism: no moments. No lower state came from starting with parallel spins. Dy's 4f moment is left out, since its 4f electrons are held in the core.", "Band gap (optB88-vdW): none, so it is a metal. Its electrons could fill whole bands, but these overlap the next by at least 1.00 eV. The density of states at the Fermi level, averaged over about 0.1 eV, is 0.16 per eV per atom."]}, "run_times": {"this_calculation": ["The learned potential PET-OMat, first guess at the structure, which DFT may not use (6 atoms): 9 s on 4 vCPUs (Intel Xeon).", "VASP, optB88-vdW single point, 4 runs (6 atoms): from 32 s (75 k-points, spin-polarised, light settings) to 72 s (600 k-points) on 16 vCPUs, summing to 3.3 min.", "The learned potential PET-OMat, finite-difference Hessian to precondition DFT's relaxation (6 atoms): 8 s on 4 vCPUs (Intel Xeon).", "VASP, optB88-vdW relaxation (6 atoms, 196 k-points, 4 steps): 2.0 min on 16 vCPUs (Intel Xeon).", "VASP, optB88-vdW single point with band energies (6 atoms, 486 k-points, bands at 112 k-points): 1.8 min on 16 vCPUs (Intel Xeon).", "Together these used 1.9 vCPU-hours."]}}